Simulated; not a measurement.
{"formula": "MgZn3Se4", "space_group": "P-43m", "property": "a dopant's or impurity's charge states, levels and formation energy", "of": {"defect": "Ir on Mg's site"}, "series": ["Guests on Mg's site in MgZn3Se4 (P-43m)", "Ir on Mg's site in different crystals"], "results": {"r²SCAN": {"method": {"name": "r²SCAN supercell at one k-point, searched from several starting structures in PBEsol, corrected for its size, and set against HSE06's band edges, with the energies of the states that are stable or nearly so from a larger supercell of 96 atoms", "program": "VASP 6.6.1 for the supercells and the alignment of the band edges, and our DFT code for the host's permittivities, gap in HSE06 and competing phases, with our own scripts for the search, the relaxations and the size correction", "known_error": "As it's run here, against 33 measured levels of 4d and 5d metals on a site (21 in Si or Ge), this method was 0.18 eV off on average, or 14% of the gap (35% at worst), and mostly too high, where guessing mid-gap is 26% off. Any that it didn't find in the gap (5) count as at its edge. That passed our mark. The tests of the method as it's run here weren't blind: the calculation, and our rules for which values count, were refined after results on those cases had been seen, though nothing was fitted to them. Formation energies were checked only for 8 interstitial 3d metals in Si, and were 0.43 eV (16%) from measured ones on average, and mostly too low.", "formation_energies": "They are VASP's, all lowered by 0.01 eV, which is our DFT code's difference from it on single points at a charge of 0, each with its own elements. That is because VASP's PAW files here are lighter."}, "values": {"host_band_gap_in_HSE06_eV": 2.64, "stable_charges": [3, 2, 1, 0, -1], "transition_levels": [{"charges": "+3/+2", "above_valence_band_eV": 0.09, "below_conduction_band_eV": 2.55}, {"charges": "+2/+1", "above_valence_band_eV": 0.45, "below_conduction_band_eV": 2.19}, {"charges": "+1/0", "above_valence_band_eV": 0.97, "below_conduction_band_eV": 1.67}, {"charges": "0/-1", "above_valence_band_eV": 2.33, "below_conduction_band_eV": 0.31}], "formation_energy_with_fermi_level_at_valence_band_top_eV": {"+3": 0.87, "+2": 0.96, "+1": 1.41, "0": 2.38, "-1": 4.7, "-2": 7.48}, "formation_energy_with_fermi_level_in_mid_gap_eV": 2.38, "growth_for_these_energies": {"favours_the_defect": "most", "chemical_potentials_from_elements_at_0_K_eV": {"Ir": 0.0, "Mg": -2.32}, "in_equilibrium_with": ["the phases into which the crystal would decompose, in its place", "elemental Ir", "solid IrSe₂ from the Materials Project", "solid MgSe from the Materials Project"]}, "unpaired_electrons": {"+3": 0, "+2": 1, "+1": 2, "0": 3, "-1": 2}, "capture_of_a_carrier": {"charge_before": 1, "captures": "electron", "zero_phonon_line_eV": 1.67, "relaxation_energy_eV": 0.35, "mean_phonon_energy_meV": 20, "huang_rhys_factor": 17.1, "classical_barrier_to_nonradiative_capture_eV": 1.25, "emission_peak_if_radiative_eV": 1.32, "emission_width_at_300_K_eV": 0.32}}, "bader_charges": {"method": "Bader's partition of r²SCAN's density in our DFT code, on VASP's structures and spins, in units of e. They are usually much smaller than formal charges.", "by_the_cell's_charge": {"+3": {"guest": 0.34, "atom_that_it_replaces": 1.64, "nearest_neighbours": [{"element": "Se", "count": 4, "mean_charge": -0.41, "in_the_perfect_crystal": -1.04}]}, "+2": {"guest": 0.33, "atom_that_it_replaces": 1.64, "nearest_neighbours": [{"element": "Se", "count": 4, "mean_charge": -0.5, "in_the_perfect_crystal": -1.04}]}, "+1": {"guest": 0.29, "atom_that_it_replaces": 1.64, "nearest_neighbours": [{"element": "Se", "count": 4, "mean_charge": -0.59, "in_the_perfect_crystal": -1.04}]}, "0": {"guest": 0.24, "atom_that_it_replaces": 1.64, "nearest_neighbours": [{"element": "Se", "count": 4, "mean_charge": -0.68, "in_the_perfect_crystal": -1.04}]}, "−1": {"guest": 0.02, "atom_that_it_replaces": 1.64, "nearest_neighbours": [{"element": "Se", "count": 4, "mean_charge": -0.71, "in_the_perfect_crystal": -1.04}]}}}, "second_code": {"method": "Our DFT code repeated the stable states in r²SCAN as single points on VASP's structures and spins, with its own PAW files and its own energies of the elements. It then searched each for a lower electronic state, with the spin free and the atoms held. The structures, the band edges, any change in a larger supercell and any hydrogen-like estimate are taken from the first calculation, so those aren't checked.", "levels_above_valence_band": {"(+3/+2)": {"VASP_eV": 0.09, "dft_eV": 0.09, "difference_as_percent_of_the_gap": 0.2}, "(+2/+1)": {"VASP_eV": 0.45, "dft_eV": 0.45, "difference_as_percent_of_the_gap": 0.0}, "(+1/0)": {"VASP_eV": 0.97, "dft_eV": 0.97, "difference_as_percent_of_the_gap": 0.3}, "(0/−1)": {"VASP_eV": 2.33, "dft_eV": 2.34, "difference_as_percent_of_the_gap": 0.3}}, "formation_energy_from_the_elements_in_mid_gap": {"VASP_eV": 4.71, "dft_eV": 4.7, "difference_as_percent": -0.3}, "search_by_charge": {"+3": "It found no state more than 0.05 eV lower.", "+2": "It found no state more than 0.05 eV lower.", "+1": "It found no state more than 0.05 eV lower.", "0": "It found no state more than 0.05 eV lower.", "−1": "It found no state more than 0.05 eV lower."}}, "g0w0": {"method": "Our DFT code ran G₀W₀ from r²SCAN, without spin–orbit coupling, on the host's own cell, with a k-mesh of 3×3×3, and on the defect's closed shells, with the supercell's 48 sites and one k-point. A closed shell's quasiparticle gives the level with the atoms held, and our own code corrects that for the cell's size, taking its charge as a point. VASP's energy of the relaxation that follows is added where an electron leaves, and subtracted where one arrives. A level that takes several electrons at once is the mean of its steps. These levels weren't converged in the cell's size or checked against measurements, and a d or f level can depend strongly on the functional from which G₀W₀ starts.", "host's_gap_eV": 3.07, "levels": {"(+3/+2)": {"r²SCAN's_level_as_percent_of_HSE06's_gap": 3, "G₀W₀'s_level_above_its_valence_band_eV": 0.18, "as_percent_of_its_gap": 6, "steps": [{"from_charge": 3, "to_charge": 2, "G₀W₀'s_level_with_the_atoms_held_eV": 0.28, "r²SCAN's_relaxation_energy_eV": 0.27, "change_in_a_larger_supercell_eV": 0.17}]}}}}, "HSE06": {"method": {"name": "HSE06 supercell at one k-point, with the atoms relaxed from where r²SCAN left them after a search in PBEsol, and corrected for its size, with r²SCAN's changes of energy in a larger supercell of 96 atoms", "program": "Our DFT code, after the semilocal runs in VASP 6.6.1, with our own scripts for the search, the relaxations and the size correction", "known_error": "As it's run here, against 33 measured levels of 4d and 5d metals on a site (21 in Si or Ge), this method was 0.12 eV off on average, or 10% of the gap (32% at worst), and mostly too high, where guessing mid-gap is 26% off. Any that it didn't find in the gap (6) count as at its edge. That passed our mark. The tests of the method as it's run here weren't blind: the calculation, and our rules for which values count, were refined after results on those cases had been seen, though nothing was fitted to them."}, "values": {"host_band_gap_eV": 2.64, "stable_charges": [2, 1, 0, -1], "transition_levels": [{"charges": "+2/+1", "above_valence_band_eV": 0.29, "below_conduction_band_eV": 2.35}, {"charges": "+1/0", "above_valence_band_eV": 0.86, "below_conduction_band_eV": 1.78}, {"charges": "0/-1", "above_valence_band_eV": 2.33, "below_conduction_band_eV": 0.31}], "capture_of_a_carrier": {"charge_before": 1, "captures": "electron", "zero_phonon_line_eV": 1.78, "relaxation_energy_eV": 0.42, "mean_phonon_energy_meV": 22, "huang_rhys_factor": 19.0, "classical_barrier_to_nonradiative_capture_eV": 1.08, "emission_peak_if_radiative_eV": 1.36, "emission_width_at_300_K_eV": 0.36}}}, "DD-RSH-CAM": {"method": {"name": "DD-RSH-CAM supercell at one k-point, with the atoms relaxed from where r²SCAN left them after a search in PBEsol, and corrected for its size, with r²SCAN's changes of energy in a larger supercell of 96 atoms", "program": "Our DFT code, after the semilocal runs in VASP 6.6.1, with our own scripts for the search, the relaxations and the size correction", "known_error": "As it's run here, against 31 measured levels of 4d and 5d metals on a site (21 in Si or Ge), this method was 0.17 eV off on average, or 13% of the gap (32% at worst), and mostly too high, where guessing mid-gap is 25% off. Any that it didn't find in the gap (6) count as at its edge. That passed our mark. It gave no value for 2 more. The tests of the method as it's run here weren't blind: the calculation, and our rules for which values count, were refined after results on those cases had been seen, though nothing was fitted to them."}, "values": {"host_band_gap_eV": 3.37, "stable_charges": [3, 2, 1, 0, -1], "transition_levels": [{"charges": "+3/+2", "above_valence_band_eV": 0.07, "below_conduction_band_eV": 3.3}, {"charges": "+2/+1", "above_valence_band_eV": 0.46, "below_conduction_band_eV": 2.92}, {"charges": "+1/0", "above_valence_band_eV": 0.99, "below_conduction_band_eV": 2.38}, {"charges": "0/-1", "above_valence_band_eV": 2.77, "below_conduction_band_eV": 0.6}], "capture_of_a_carrier": {"charge_before": 1, "captures": "electron", "zero_phonon_line_eV": 2.38, "relaxation_energy_eV": 0.46, "mean_phonon_energy_meV": 22, "huang_rhys_factor": 20.6, "classical_barrier_to_nonradiative_capture_eV": 2.01, "emission_peak_if_radiative_eV": 1.92, "emission_width_at_300_K_eV": 0.37}}}}, "agreement": "The functionals r²SCAN, HSE06 and DD-RSH-CAM agree that this defect can turn positive (a donor level) or negative (an acceptor level), but not on its charges: in r²SCAN and DD-RSH-CAM it is stable at a charge of +3, +2, +1, 0 and −1; in HSE06 at +2, +1, 0 and −1. A level counts here however deep it is, and needn't dope the crystal. Of the levels that can be compared, (+1/0) differs most: r²SCAN, HSE06 and DD-RSH-CAM put it 37%, 33% and 29% of the way up their gaps, and differ by 8% of the gap. These results aren't independent: the hybrids start from r²SCAN's structures and spins, or from each other's, and try no other charge, and r²SCAN takes HSE06's band edges.", "formation_energy_from_the_elements_in_mid_gap": {"about": "The guest comes from its element at 0 K, and any atom that it replaces returns to its own, so no compound limits their chemical potentials. The Fermi level is in the middle of HSE06's gap, and each method has its own lowest charge there. The elements have r²SCAN's structures and magnetic orders in each method, but for weak moments and moves worth under 0.05 eV, and any change that r²SCAN found in a larger supercell is added in each. Unless it's noted otherwise, the r²SCAN and rev-vdW-DF2 values are VASP's, shifted by our DFT code's difference from it on single points in r²SCAN. The HSE06 value comes from the same code and supercells as its levels, with no dispersion forces. The rev-vdW-DF2 value comes from single points in VASP on r²SCAN's structures and spins, at each charge within 0.5 eV of the lowest in r²SCAN. HSE06's and rev-vdW-DF2's formation energies haven't been checked against measurements. HSE06's value rests on elemental Ir, and a hybrid is poorly suited to a metal with partly filled d bands.", "r²SCAN": {"program": "VASP, shifted towards our DFT code", "charge": 0, "energy_eV": 4.7}, "HSE06": {"program": "our DFT code", "charge": 0, "energy_eV": 4.28, "by_charge_with_fermi_level_at_valence_band_top_eV": {"+2": 3.13, "+1": 3.42, "0": 4.28, "−1": 6.61}}, "rev-vdW-DF2": {"program": "VASP, shifted towards our DFT code", "charge": 0, "energy_eV": 4.84}, "agreement": {"on_the_sign": "they agree", "spread_eV": 0.56, "spread_as_percent_of_the_mean_size": 12}}, "explaining_quantities": {"about": "These are for the first supercell, and the charges that came out stable, except those whose energy is only an estimate. Each functional relaxes from the last one's structure, and stops once it's predicted to gain under 8 meV more (16 in r²SCAN, after its first step), so distances may be a few hundredths of an Å off its own minimum, or still the last one's. One k-point can split bonds that should be equal, by as much as 6% for a soft centre in a narrow gap, and so a splitting of that size doesn't show a real distortion. A guest's move off its site may be false too. Orbitals are Kohn–Sham ones at the supercell's one k-point, which misses the band edges, and count from that functional's own valence-band top with no correction for the cell's charge, so they aren't transition levels. The nearest atoms needn't all be bonded.", "host_band_edges_on_r²SCAN's_structure_with_the_mean_potentials_aligned": {"r²SCAN": {"valence_band_top_eV": 0.0, "conduction_band_bottom_eV": 2.12}, "HSE06": {"valence_band_top_eV": -0.35, "conduction_band_bottom_eV": 2.29}}, "host_static_permittivity_in_r²SCAN_principal_values": [8.8, 8.8, 8.8], "r²SCAN": {"moments_and_shares": "within VASP's atomic spheres", "nearest_atoms_of_the_replaced_atom_Å": {"Se": [2.54, 2.54, 2.54, 2.54]}, "by_charge": {"+3": {"nearest_atoms_Å": {"Se": [2.38, 2.38, 2.38, 2.39]}, "guest_off_its_site_Å": 0.03, "largest_move_of_a_host_atom_Å": 0.18, "the_cell's_moment_μB": 0, "highest_filled_orbital": {"eV": -0.5, "percent_on_the_guest": 7}, "lowest_empty_orbital": {"eV": 0.44, "percent_on_the_guest": 49}}, "+2": {"nearest_atoms_Å": {"Se": [2.41, 2.41, 2.43, 2.43]}, "guest_off_its_site_Å": 0.1, "largest_move_of_a_host_atom_Å": 0.19, "the_cell's_moment_μB": 1, "moment_on_the_guest_μB": 0.51, "highest_filled_orbital": {"eV": 0.14, "percent_on_the_guest": 42}, "lowest_empty_orbital": {"eV": 0.65, "percent_on_the_guest": 51}}, "+1": {"nearest_atoms_Å": {"Se": [2.44, 2.44, 2.44, 2.44]}, "guest_off_its_site_Å": 0.01, "largest_move_of_a_host_atom_Å": 0.18, "the_cell's_moment_μB": 2, "moment_on_the_guest_μB": 1.13, "highest_filled_orbital": {"eV": 0.4, "percent_on_the_guest": 46}, "lowest_empty_orbital": {"eV": 0.92, "percent_on_the_guest": 51}}, "0": {"nearest_atoms_Å": {"Se": [2.49, 2.49, 2.49, 2.49]}, "guest_off_its_site_Å": 0.0, "largest_move_of_a_host_atom_Å": 0.06, "the_cell's_moment_μB": 3, "moment_on_the_guest_μB": 1.77, "highest_filled_orbital": {"eV": 0.68, "percent_on_the_guest": 49}, "lowest_empty_orbital": {"eV": 1.95, "percent_on_the_guest": 70}}, "-1": {"nearest_atoms_Å": {"Se": [2.44, 2.44, 2.54, 2.54]}, "guest_off_its_site_Å": 0.33, "largest_move_of_a_host_atom_Å": 0.21, "the_cell's_moment_μB": 2, "moment_on_the_guest_μB": 1.27, "highest_filled_orbital": {"eV": 1.64, "percent_on_the_guest": 68}, "lowest_empty_orbital": {"eV": 2.63, "percent_on_the_guest": 68}}}}, "HSE06": {"moments_and_shares": "Hirshfeld's and Voronoi's, in our DFT code", "nearest_atoms_of_the_replaced_atom_Å": {"Se": [2.54, 2.54, 2.54, 2.54]}, "by_charge": {"+2": {"nearest_atoms_Å": {"Se": [2.38, 2.38, 2.39, 2.4]}, "guest_off_its_site_Å": 0.11, "largest_move_of_a_host_atom_Å": 0.23, "the_cell's_moment_μB": 1, "moment_on_the_guest_μB": 0.53, "highest_filled_orbital": {"eV": 0.05, "percent_on_the_guest": 28}, "lowest_empty_orbital": {"eV": 1.25, "percent_on_the_guest": 40}}, "+1": {"nearest_atoms_Å": {"Se": [2.42, 2.42, 2.42, 2.42]}, "guest_off_its_site_Å": 0.01, "largest_move_of_a_host_atom_Å": 0.2, "the_cell's_moment_μB": 2, "moment_on_the_guest_μB": 1.2, "highest_filled_orbital": {"eV": 0.31, "percent_on_the_guest": 31}, "lowest_empty_orbital": {"eV": 1.55, "percent_on_the_guest": 41}}, "0": {"nearest_atoms_Å": {"Se": [2.48, 2.48, 2.48, 2.48]}, "guest_off_its_site_Å": 0.0, "largest_move_of_a_host_atom_Å": 0.07, "the_cell's_moment_μB": 3, "moment_on_the_guest_μB": 1.93, "highest_filled_orbital": {"eV": 0.59, "percent_on_the_guest": 34}, "lowest_empty_orbital": {"eV": 2.69, "percent_on_the_guest": 55}}, "-1": {"nearest_atoms_Å": {"Se": [2.44, 2.44, 2.53, 2.53]}, "guest_off_its_site_Å": 0.33, "largest_move_of_a_host_atom_Å": 0.21, "the_cell's_moment_μB": 2, "moment_on_the_guest_μB": 1.39, "highest_filled_orbital": {"eV": 1.6, "percent_on_the_guest": 54}, "lowest_empty_orbital": {"eV": 3.44, "percent_on_the_guest": 48}}}}, "DD-RSH-CAM": {"moments_and_shares": "Hirshfeld's and Voronoi's, in our DFT code", "nearest_atoms_of_the_replaced_atom_Å": {"Se": [2.53, 2.53, 2.53, 2.53]}, "by_charge": {"+3": {"nearest_atoms_Å": {"Se": [2.32, 2.32, 2.33, 2.33]}, "guest_off_its_site_Å": 0.04, "largest_move_of_a_host_atom_Å": 0.23, "the_cell's_moment_μB": 0, "highest_filled_orbital": {"eV": -0.55, "percent_on_the_guest": 1}, "lowest_empty_orbital": {"eV": 1.53, "percent_on_the_guest": 36}}, "+2": {"nearest_atoms_Å": {"Se": [2.37, 2.37, 2.38, 2.39]}, "guest_off_its_site_Å": 0.12, "largest_move_of_a_host_atom_Å": 0.23, "the_cell's_moment_μB": 1, "moment_on_the_guest_μB": 0.57, "highest_filled_orbital": {"eV": -0.05, "percent_on_the_guest": 23}, "lowest_empty_orbital": {"eV": 1.77, "percent_on_the_guest": 40}}, "+1": {"nearest_atoms_Å": {"Se": [2.42, 2.43, 2.43, 2.43]}, "guest_off_its_site_Å": 0.01, "largest_move_of_a_host_atom_Å": 0.19, "the_cell's_moment_μB": 2, "moment_on_the_guest_μB": 1.32, "highest_filled_orbital": {"eV": 0.18, "percent_on_the_guest": 26}, "lowest_empty_orbital": {"eV": 2.0, "percent_on_the_guest": 39}}, "0": {"nearest_atoms_Å": {"Se": [2.5, 2.5, 2.5, 2.51]}, "guest_off_its_site_Å": 0.0, "largest_move_of_a_host_atom_Å": 0.03, "the_cell's_moment_μB": 3, "moment_on_the_guest_μB": 2.08, "highest_filled_orbital": {"eV": 0.42, "percent_on_the_guest": 28}, "lowest_empty_orbital": {"eV": 3.5, "percent_on_the_guest": 56}}, "-1": {"nearest_atoms_Å": {"Se": [2.47, 2.47, 2.56, 2.56]}, "guest_off_its_site_Å": 0.34, "largest_move_of_a_host_atom_Å": 0.18, "the_cell's_moment_μB": 2, "moment_on_the_guest_μB": 1.5, "highest_filled_orbital": {"eV": 1.63, "percent_on_the_guest": 54}, "lowest_empty_orbital": {"eV": 4.34, "percent_on_the_guest": 44}}}}}, "structure": {"host": {"relaxed_in": "r²SCAN", "relaxed_by": "our DFT code", "cell": {"a": 5.738}, "sites": [["Mg", "1a", 0, 0, 0], ["Zn", "3c", 0, 0.5, 0.5], ["Se", "4e", 0.2562, 0.2562, 0.2562]], "starting_structure": "an ordered model of a disordered alloy, made by putting other elements into a structure from the Materials Project or the Crystallography Open Database and relaxing it with the learned potential PET-OMat"}, "defect_in_r²SCAN": {"supercell_vectors_Å": [[-5.738, -5.738, 5.738], [-5.738, 5.738, 5.738], [-5.738, 0.0, -11.475]], "the_16_nearest_atoms_from_the_guest_by_charge_Å": {"+3": [["Se", 1.39, 1.36, 1.37], ["Se", -1.36, 1.37, -1.39], ["Se", -1.37, -1.39, 1.37], ["Se", 1.39, -1.38, -1.37], ["Zn", -2.89, -2.91, -0.14], ["Zn", -2.9, 0.09, 2.91], ["Zn", 0.15, -2.92, 2.89], ["Zn", -0.07, 2.89, 2.93], ["Zn", -2.92, 2.9, 0.09], ["Zn", -0.12, -2.92, -2.9], ["Zn", 2.92, -2.91, 0.12], ["Zn", 2.95, 2.9, -0.11], ["Zn", 0.1, 2.91, -2.95], ["Zn", 2.93, 0.09, -2.93], ["Zn", -2.93, -0.15, -2.94], ["Zn", 2.96, -0.16, 2.93]], "+2": [["Se", 1.36, 1.44, 1.37], ["Se", -1.38, 1.44, -1.35], ["Se", -1.49, -1.23, 1.47], ["Se", 1.49, -1.24, -1.47], ["Zn", -0.08, -2.75, -2.88], ["Zn", 0.07, -2.75, 2.89], ["Zn", 2.89, -2.75, 0.09], ["Zn", -2.89, -2.74, -0.08], ["Zn", -2.91, 0.0, -2.89], ["Zn", 2.9, 0.0, 2.91], ["Zn", 0.06, 2.94, -2.88], ["Zn", -0.06, 2.94, 2.89], ["Zn", 2.88, 2.96, -0.06], ["Zn", -2.89, 2.96, 0.07], ["Zn", 2.96, 0.18, -2.96], ["Zn", -2.96, 0.19, 2.96]], "+1": [["Se", 1.45, 1.31, 1.46], ["Se", -1.45, 1.31, -1.45], ["Se", -1.46, -1.31, 1.45], ["Se", 1.46, -1.31, -1.45], ["Zn", 0.04, -2.8, 2.85], ["Zn", -2.86, -2.8, -0.05], ["Zn", 2.86, 2.8, -0.03], ["Zn", -2.86, 2.8, 0.03], ["Zn", -0.03, -2.8, -2.86], ["Zn", 2.86, -2.8, 0.04], ["Zn", 0.03, 2.81, -2.87], ["Zn", -0.03, 2.81, 2.87], ["Zn", 2.93, -0.07, 2.93], ["Zn", -2.93, -0.08, -2.93], ["Zn", -2.94, 0.05, 2.94], ["Zn", 2.94, 0.05, -2.94]], "0": [["Se", 1.44, 1.43, 1.44], ["Se", -1.44, 1.43, -1.44], ["Se", 1.43, -1.44, -1.43], ["Se", -1.43, -1.44, 1.44], ["Zn", -0.01, 2.85, 2.86], ["Zn", -2.86, 2.85, 0.01], ["Zn", 2.86, 2.85, -0.01], ["Zn", 0.01, 2.85, -2.86], ["Zn", -2.85, -2.86, -0.01], ["Zn", 2.85, -2.87, 0.01], ["Zn", 2.86, -0.01, 2.86], ["Zn", -2.86, -0.01, 2.86], ["Zn", -2.86, -0.01, -2.86], ["Zn", 2.86, -0.01, -2.86], ["Zn", 0.01, -2.86, 2.86], ["Zn", -0.01, -2.87, -2.85]], "-1": [["Se", 1.55, 1.07, 1.55], ["Se", -1.55, 1.06, -1.55], ["Se", 1.36, -1.67, -1.35], ["Se", -1.36, -1.66, 1.35], ["Zn", 2.84, 2.47, 0.01], ["Zn", -0.02, 2.47, -2.84], ["Zn", -2.84, 2.47, -0.01], ["Zn", 0.02, 2.47, 2.84], ["Zn", 2.84, -0.38, -2.82], ["Zn", -2.84, -0.39, 2.82], ["Zn", 2.93, -0.37, 2.94], ["Zn", -2.93, -0.36, -2.94], ["Zn", -0.04, -3.14, 2.8], ["Zn", 0.04, -3.14, -2.8], ["Zn", 2.8, -3.14, -0.04], ["Zn", -2.81, -3.14, 0.04]]}}}, "notes": {"on all the methods": ["Charges from +3 to −3 were calculated, in a supercell of 48 atoms whose images lie 9.9 Å apart. There, at one mean-value k-point, away from Γ, VASP relaxed 85 defect structures with PBEsol, and then, with r²SCAN, the best at each charge that the defect held. A relaxation stops, often at its first step in the second functional, once it is predicted to gain under 4 meV more in the first or 8 meV in the second (16 after its first step), and that gain is counted. One that runs out of steps may have up to 50 meV left. The size correction (after Kumagai and Oba) uses a static permittivity of 8.8. Of the structures in PBEsol, 48 began from random distortions, at charges of +3, +2, +1, 0, −1 and −2. Where PBEsol left other forms near the best there, the lowest few were relaxed in r²SCAN too. Last, eight in PBEsol began from the best structure of a nearby charge. That stage found no clearly lower state that is counted.", "Only the nearest neighbours are listed, so longer bonds may be left out.", "Every value leaves out spin–orbit coupling, which in r²SCAN narrows the host's gap by 0.12 eV (6%). It is strong in the 5d shell of Ir, so any level or spin that involves that shell is less sure.", "The host was relaxed with its symmetry kept. On a coarser k-mesh that both codes took, VASP's gap with the supercell's PAW files differs from our DFT code's in HSE06 by −0.017 eV (−0.7%), and in DD-RSH-CAM by −0.040 eV (−1.2%).", "DD-RSH-CAM's share of exact exchange comes from the electronic permittivity in r²SCAN, and wasn't made self-consistent. Fitted to the screening in the random-phase approximation on r²SCAN's bands, its inverse range is 1.21 Å⁻¹.", "The search can still miss a lower structure. In 91 settled defects of a random sample, twelve further random starting structures at each charge that they held lowered the least energy at some Fermi level by over 0.1 eV in 11, in r²SCAN's first supercell. The median of those falls was 0.4 eV (17% of the gap), and the largest 1.9 eV. Counting unstable charges too, 27 of 424 states fell by over 0.1 eV. This record's values include no such further random structures.", "To scale any error here, 0.1 eV is 3.8% of this crystal's gap in HSE06. The tests and other runs of ours that the methods' notes cite mostly used earlier builds of the programs."], "on r²SCAN": ["Aligned by the mean electrostatic potential, HSE06's valence-band top lies 0.35 eV below r²SCAN's, and its conduction-band bottom 0.17 eV above r²SCAN's, whose gap is 2.12 eV with the supercell's settings. Unless it is said below, a deep level stays put while those edges move, so its depth changes by that edge's shift.", "With r²SCAN, VASP also relaxed the states that are stable or nearly so in a larger supercell, of 96 atoms whose images lie 14.1 Å apart, and corrected them likewise. That changed their energies by −0.19 eV at +3, −0.02 eV at +2, −0.02 eV at +1, −0.03 eV at 0, −0.06 eV at −1 and +0.09 eV at −2. The results include those changes, while the structures and the relaxation that follows a capture are the first cell's. Any other charge takes the change of the nearest one that was repeated. Counting from the valence-band top, the first cell alone gave (+2/+1) at 0.45 eV; (+1/0) at 0.98 eV; (0/−1) at 2.35 eV; (−1/−2) at 2.63 eV. A still larger cell might move (+3/+2) by up to as much again, either way.", "At a charge of +1, with two unpaired electrons and 73% of the atoms' spin on one Ir, it has 4 Se at 2.44 Å, where Mg had 4 Se at 2.55 Å. At a charge of 0, with three unpaired electrons and 75% of the atoms' spin on one Ir, it has 4 Se at 2.49 Å, where Mg had 4 Se at 2.55 Å. At a charge of +2, with one unpaired electron and 67% of the atoms' spin on one Ir, it has 4 Se at 2.42 Å, where Mg had 4 Se at 2.55 Å. At a charge of +3, it has 4 Se at 2.38 Å, where Mg had 4 Se at 2.55 Å. At a charge of −1, with two unpaired electrons and 80% of the atoms' spin on one Ir, it has 4 Se at 2.44 to 2.54 Å, where Mg had 4 Se at 2.55 Å, and lies 0.3 Å off the site.", "These energies put the crystal 14 meV per atom above its competing phases of other formulas, which is within the functional's error, so it is taken as level with them, which narrows the chemical potentials' range or fixes them.", "At a charge of +1 the defect can capture an electron from the conduction-band bottom, which frees 1.67 eV. The atoms then move, by 3.9 amu^½ Å in mass-weighted distance, and give 0.35 eV to phonons, so the emission peaks at 1.32 eV. Of that relaxation, 0.10 eV is the correction for the cell's size, mostly for the ions' polarisation beyond it. The motion and its forces are only those within the cell. By the forces that set off that motion, the phonons' mean energy is 20 meV, and so the Huang–Rhys factor is 17. That makes the band 0.20 eV wide at half its height in the cold, and 0.32 eV at 300 K. The two states' parabolas cross 1.2 eV up, which is the classical barrier to capture without light. Any error in HSE06's gap passes into these energies. Stiff modes rule the phonons' mean energy, so the Huang–Rhys factor is a lower bound. This isn't the light of a transition within Ir's own d or f shells, which wasn't calculated. In our tests of an earlier version of this method in GaN, emission peaks were 0.15 to 0.9 eV too low, or 4 to 26% of its gap.", "Where Ir has a partly filled d or f shell, its levels are less sure, since r²SCAN misplaces such a shell. That near the valence-band top, and at so high a charge, (+3/+2) may not lie in the gap at all, given the error of the correction for the cell's size.", "With the Fermi level at the valence-band top, the formation energy is 11.25 eV at a charge of −3. By these runs that charge is never stable, and in a larger cell the defect may not keep it.", "The size correction reaches 1.7 eV in the first supercell, so the energy at a charge of +3 is less sure. The level (+3/+2) lies inside r²SCAN's own valence band, and would leave the gap if it moved with that edge to HSE06's. HSE06 often makes so wide a gap too narrow, by a few tenths of an eV or, in the widest, by over 2 eV, so levels may lie further from one edge or both than is given, and one just inside the true gap may be missed. The edges' error also passes into the formation energies of charged states, and of those with a shallow or localised carrier.", "The chemical potentials rest on energies at 0 K in r²SCAN, by our DFT code, of the elements, the host and any competing phases, each relaxed within its symmetry and searched for lower magnetic states in small cells. Those phases were picked from lists of known and predicted crystals by earlier calculations and learned potentials' estimates, so one may have been missed. Unmeasured cells that seem to be only the host with a little of the guest weren't counted."], "on HSE06": ["Our DFT code then relaxed the perfect cell and seven of the defect's structures in HSE06, on the same lattice. The perfect cell's atoms hardly moved. The valence-band top and the gap of 2.64 eV are HSE06's by our DFT code for the crystal's own cell, whose atoms were relaxed likewise, but on a k-mesh and with its symmetry kept. That hardly changed the gap.", "At each structure's end our DFT code searched for a lower electronic state, with the net spin free. The atoms were held in that search, so it can miss a state that is lower only once they have moved. For the states that count it found none more than 0.03 eV lower.", "With r²SCAN, VASP also relaxed the states that are stable or nearly so in a larger supercell, of 96 atoms whose images lie 14.1 Å apart, and corrected them likewise. That changed their energies by −0.19 eV at +3, −0.02 eV at +2, −0.02 eV at +1, −0.03 eV at 0, −0.06 eV at −1 and +0.09 eV at −2. HSE06 wasn't run in that cell, and its energies at those charges are given the same changes. A still larger cell might move a level by up to as much again, either way. Any other charge takes the change of the nearest one that was repeated.", "As the Fermi level rises through the gap, the defect's charge goes from +2 to +1, then 0, then −1. (+2/+1) lies 0.29 eV above the valence-band top and 2.35 eV below the conduction-band bottom. (+1/0) lies 0.86 eV above the valence-band top and 1.78 eV below the conduction-band bottom. (0/−1) lies 2.33 eV above the valence-band top and 0.31 eV below the conduction-band bottom.", "Counting from the valence-band top, the study from r²SCAN's energies, in the same gap, has (+3/+2) at 0.09 eV; (+2/+1) at 0.45 eV; (+1/0) at 0.97 eV; (0/−1) at 2.33 eV.", "At a charge of +1, with two unpaired electrons and 60% of the atoms' spin on one Ir, it has 4 Se at 2.42 Å, where Mg had 4 Se at 2.55 Å. At a charge of +2, with one unpaired electron and 53% of the atoms' spin on one Ir, it has 4 Se at 2.39 Å, where Mg had 4 Se at 2.55 Å. At a charge of 0, with three unpaired electrons and 64% of the atoms' spin on one Ir, it has 4 Se at 2.48 Å, where Mg had 4 Se at 2.55 Å. At a charge of −1, with two unpaired electrons and 69% of the atoms' spin on one Ir, it has 4 Se at 2.44 to 2.53 Å, where Mg had 4 Se at 2.55 Å, and lies 0.3 Å off the site.", "The defect's own relaxation in HSE06 gained 0.05 eV at +3, 0.04 eV at +2, 0.01 eV at +1, 0.00 eV at 0, 0.00 eV at −1, 0.02 eV at −2 and 0.02 eV at −3.", "At a charge of +1 the defect can capture an electron from the conduction-band bottom, which frees 1.78 eV. The atoms then move, by 4.1 amu^½ Å in mass-weighted distance, and give 0.42 eV to phonons, so the emission peaks at 1.36 eV. Of that relaxation, 0.10 eV is the correction for the cell's size, mostly for the ions' polarisation beyond it. The motion and its forces are only those within the cell. By the forces that set off that motion, the phonons' mean energy is 22 meV, and so the Huang–Rhys factor is 19. That makes the band 0.23 eV wide at half its height in the cold, and 0.36 eV at 300 K. The two states' parabolas cross 1.1 eV up, which is the classical barrier to capture without light. Any error in HSE06's gap passes into these energies. Stiff modes rule the phonons' mean energy, so the Huang–Rhys factor is a lower bound. This isn't the light of a transition within Ir's own d or f shells, which wasn't calculated. This hybrid's light, as it's calculated here, wasn't checked against measurement.", "Where Ir has a partly filled d or f shell, its levels are less sure, since its starting structures and spins come from semilocal functionals, and a hybrid too can misplace such a shell. That near the valence-band top, and at so high a charge, (+2/+1) may not lie in the gap at all, given the error of the correction for the cell's size.", "HSE06 often makes so wide a gap too narrow, by a few tenths of an eV or, in the widest, by over 2 eV, so levels may lie further from one edge or both than is given, and one just inside the true gap may be missed."], "on DD-RSH-CAM": ["Our DFT code then relaxed the perfect cell and seven of the defect's structures in DD-RSH-CAM, on the same lattice. The perfect cell's atoms moved by up to 0.02 Å, which gained 0.03 eV, and the defect's structures were given the same moves beforehand. The valence-band top and the gap of 3.37 eV are DD-RSH-CAM's by our DFT code for the crystal's own cell, whose atoms were relaxed likewise, but on a k-mesh and with its symmetry kept. That widened the gap by 0.01 eV. DD-RSH-CAM's share of exact exchange falls from 100% at short range to 17% at long range, which is the inverse of the crystal's electronic permittivity, and is half way between at 0.4 Å.", "At each structure's end our DFT code searched for a lower electronic state, with the net spin free. The atoms were held in that search, so it can miss a state that is lower only once they have moved. For the states that count it found none more than 0.03 eV lower.", "With r²SCAN, VASP also relaxed the states that are stable or nearly so in a larger supercell, of 96 atoms whose images lie 14.1 Å apart, and corrected them likewise. That changed their energies by −0.19 eV at +3, −0.02 eV at +2, −0.02 eV at +1, −0.03 eV at 0, −0.06 eV at −1 and +0.09 eV at −2. DD-RSH-CAM wasn't run in that cell, and its energies at those charges are given the same changes. A still larger cell might move a level by up to as much again, either way. Any other charge takes the change of the nearest one that was repeated.", "As the Fermi level rises through the gap, the defect's charge goes from +3 to +2, then +1, then 0, then −1. (+3/+2) lies 0.07 eV above the valence-band top and 3.30 eV below the conduction-band bottom. (+2/+1) lies 0.46 eV above the valence-band top and 2.92 eV below the conduction-band bottom. (+1/0) lies 0.99 eV above the valence-band top and 2.38 eV below the conduction-band bottom. (0/−1) lies 2.77 eV above the valence-band top and 0.60 eV below the conduction-band bottom.", "Counting from the valence-band top, the study from r²SCAN's energies, in HSE06's gap of 2.6 eV, has (+3/+2) at 0.09 eV; (+2/+1) at 0.45 eV; (+1/0) at 0.97 eV; (0/−1) at 2.33 eV. That puts (+3/+2) 2.55 eV, (+2/+1) 2.19 eV, (+1/0) 1.67 eV and (0/−1) 0.31 eV below HSE06's conduction-band bottom.", "At a charge of +1, with two unpaired electrons and 66% of the atoms' spin on one Ir, it has 4 Se at 2.43 Å, where Mg had 4 Se at 2.53 Å. At a charge of +2, with one unpaired electron and 57% of the atoms' spin on one Ir, it has 4 Se at 2.38 Å, where Mg had 4 Se at 2.53 Å. At a charge of 0, with three unpaired electrons and 69% of the atoms' spin on one Ir, it has 4 Se at 2.50 Å, where Mg had 4 Se at 2.53 Å. At a charge of +3, it has 4 Se at 2.33 Å, where Mg had 4 Se at 2.53 Å. At a charge of −1, with two unpaired electrons and 75% of the atoms' spin on one Ir, it has 4 Se at 2.47 to 2.56 Å, where Mg had 4 Se at 2.53 Å, and lies 0.3 Å off the site.", "The defect's own relaxation in DD-RSH-CAM gained 0.05 eV at +3, 0.04 eV at +2, 0.01 eV at +1, 0.01 eV at 0, 0.01 eV at −1, 0.02 eV at −2 and 0.02 eV at −3.", "At a charge of +1 the defect can capture an electron from the conduction-band bottom, which frees 2.38 eV. The atoms then move, by 4.4 amu^½ Å in mass-weighted distance, and give 0.46 eV to phonons, so the emission peaks at 1.92 eV. Of that relaxation, 0.11 eV is the correction for the cell's size, mostly for the ions' polarisation beyond it. The motion and its forces are only those within the cell. By the forces that set off that motion, the phonons' mean energy is 22 meV, and so the Huang–Rhys factor is 21. That makes the band 0.24 eV wide at half its height in the cold, and 0.37 eV at 300 K. The two states' parabolas cross 2.0 eV up, which is the classical barrier to capture without light. Any error in DD-RSH-CAM's gap passes into these energies. Stiff modes rule the phonons' mean energy, so the Huang–Rhys factor is a lower bound. This isn't the light of a transition within Ir's own d or f shells, which wasn't calculated. This hybrid's light, as it's calculated here, wasn't checked against measurement.", "Where Ir has a partly filled d or f shell, its levels are less sure, since its starting structures and spins come from semilocal functionals, and a hybrid too can misplace such a shell. That near the valence-band top, and at so high a charge, (+3/+2) may not lie in the gap at all, given the error of the correction for the cell's size."]}, "run_times": ["HSE06 single point, with a search for lower states, in our DFT code, 2 runs (48 atoms): 203 to 204 s each on 8 vCPUs (AMD EPYC, Intel Xeon).", "HSE06 relaxation, with a search for lower states, in our DFT code, 8 runs (48 atoms): 72 to 1,865 s each on 8 vCPUs (AMD EPYC, Intel Xeon).", "HSE06 band edges of the host in our DFT code, 2 runs (8 atoms): 8 to 10 s each on 16 vCPUs (AMD EPYC).", "HSE06 relaxation of the host's own cell in our DFT code (8 atoms): 14 s on 8 vCPUs (AMD EPYC).", "DD-RSH-CAM single point, with a search for lower states, in our DFT code, 2 runs (48 atoms): 267 to 311 s each on 8 vCPUs (AMD EPYC).", "DD-RSH-CAM relaxation, with a search for lower states, in our DFT code, 8 runs (48 atoms): 170 to 2,074 s each on 8 vCPUs (AMD EPYC, Intel Xeon).", "DD-RSH-CAM band edges of the host in our DFT code, 2 runs (8 atoms): 12 to 16 s each on 16 vCPUs (AMD EPYC).", "DD-RSH-CAM relaxation of the host's own cell in our DFT code (8 atoms): 32 s on 8 vCPUs (Intel Xeon).", "HSE06 single point of a reference in our DFT code, 2 runs (1 to 2 atoms): 16 to 37 s each on 8 vCPUs (AMD EPYC, Intel Xeon).", "r²SCAN single point, with a search for lower states, in our DFT code, 6 runs (48 atoms): 72 to 224 s each on 8 vCPUs (AMD EPYC, Intel Xeon).", "r²SCAN single point of a reference in our DFT code, 2 runs (1 to 2 atoms): 4 to 5 s each on 8 vCPUs (AMD EPYC).", "G₀W₀ of the host in our DFT code (8 atoms): 9 s on 16 vCPUs (AMD EPYC).", "G₀W₀ of a doped supercell in our DFT code (48 atoms): 54 s on 16 vCPUs (AMD EPYC)."]}